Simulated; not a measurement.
{"series": "Be on B in BAs", "what_changes": "the dopant's concentration, and with it the shape of its ordered array", "about": "These values are gathered from the members' own records, and the series may have further members that aren't given here. A pair of members is compared in the methods that have both. The methods disagree on it if two put it in opposite orders, each by more than any stated margin, and it's otherwise too close to tell if one is within that margin. Signs are counted likewise. A percentage is null where the mean size is within the margin. Agreement between methods doesn't show that they're right.", "quantities": [{"quantity": "free electrons for each dopant, with holes negative", "methods_and_checks": ["Plane-wave PAW calculations in VASP 6.6.1 (our patched build) of ordered supercells with the undoped lattice, on r²SCAN's structures (with rVV10 in a layered host), with no spin–orbit coupling. Our own script unfolds their bands onto the host's."], "members": [{"member": "1.56% of the B sites (5.7×10²⁰ cm⁻³)", "HSE06": -1.0, "r²SCAN": -1.0, "TASK": -1.0, "LAK": -1.0}, {"member": "3.12% of the B sites (1.1×10²¹ cm⁻³)", "HSE06": -1.0, "r²SCAN": -1.0, "TASK": -1.0, "LAK": -1.0}, {"member": "6.25% of the B sites (2.3×10²¹ cm⁻³)", "note": "In HSE06, r²SCAN, TASK and LAK its effect on the Fermi level is uncertain.", "HSE06": -1.0, "r²SCAN": -1.0, "TASK": -1.0, "LAK": -1.0}], "agreement": {"margin": 0.15, "all methods": {"on_each_member's_sign": {"agree": 3, "disagree": 0}, "on_each_pair's_order": {"agree": 0, "disagree": 0, "too_close_to_tell": 3}}, "r²SCAN against HSE06": {"on_each_member's_sign": {"agree": 3, "disagree": 0}, "on_each_pair's_order": {"agree": 0, "disagree": 0, "too_close_to_tell": 3}, "mean_difference": 0.0, "mean_absolute_difference_as_percent_of_the_mean_size": 0.0, "mean_absolute_difference_in_changes_between_members_as_percent_of_their_mean_size": null}, "TASK against HSE06": {"on_each_member's_sign": {"agree": 3, "disagree": 0}, "on_each_pair's_order": {"agree": 0, "disagree": 0, "too_close_to_tell": 3}, "mean_difference": 0.0, "mean_absolute_difference_as_percent_of_the_mean_size": 0.0, "mean_absolute_difference_in_changes_between_members_as_percent_of_their_mean_size": null}, "LAK against HSE06": {"on_each_member's_sign": {"agree": 3, "disagree": 0}, "on_each_pair's_order": {"agree": 0, "disagree": 0, "too_close_to_tell": 3}, "mean_difference": 0.0, "mean_absolute_difference_as_percent_of_the_mean_size": 0.0, "mean_absolute_difference_in_changes_between_members_as_percent_of_their_mean_size": null}}}, {"quantity": "the change in the gap between the host's band edges, at the undoped lattice, in eV", "methods_and_checks": ["Plane-wave PAW calculations in VASP 6.6.1 (our patched build) of ordered supercells with the undoped lattice, on r²SCAN's structures (with rVV10 in a layered host), with no spin–orbit coupling. Our own script unfolds their bands onto the host's. None of these functionals has the carriers' dynamical screening, which narrows a real doped crystal's gap, and only the hybrid has part of their exchange. The gap's narrowing by carriers missed our check: for Si in β-Ga₂O₃ and Zn in GaAs, HSE06 gave only about 12% of that inferred from measurements, and the meta-GGAs about 5%. For 11 isovalent dopants in tetrahedral hosts and In₂O₃, HSE06's change of gap, with the lattice free, always had the measured sign, and a median error of 0.02 eV, or 18% (15 to 34% in the meta-GGAs). It missed our check on the differences between one host's dopants. The array's shape matters. For 147 dopants in two shapes of cell, scaled to one concentration, r²SCAN's change of gap differed by a median of 0.012 eV (28% of it), and for one in ten by over 0.04 eV, or more than its own size. The edges are the host's own, at Γ and at 0.80 of the way from Γ to X, and each is the mean of any states that the dopant splits, at one k-point of the cell. Its own states, a split-off one or another valley may lie further into the gap."], "members": [{"member": "1.56% of the B sites (5.7×10²⁰ cm⁻³)", "HSE06": -0.068, "r²SCAN": -0.043, "TASK": -0.043, "LAK": -0.05}, {"member": "3.12% of the B sites (1.1×10²¹ cm⁻³)", "HSE06": -0.088, "r²SCAN": -0.051, "TASK": -0.051, "LAK": -0.06}, {"member": "6.25% of the B sites (2.3×10²¹ cm⁻³)", "note": "In HSE06, r²SCAN, TASK and LAK its effect on the Fermi level is uncertain.", "HSE06": -0.149, "r²SCAN": -0.065, "TASK": -0.065, "LAK": -0.078}], "agreement": {"margin": 0.01, "all methods": {"on_each_member's_sign": {"agree": 3, "disagree": 0}, "on_each_pair's_order": {"agree": 2, "disagree": 0, "too_close_to_tell": 1}}, "r²SCAN against HSE06": {"on_each_member's_sign": {"agree": 3, "disagree": 0}, "on_each_pair's_order": {"agree": 2, "disagree": 0, "too_close_to_tell": 1}, "mean_difference": 0.0487, "mean_absolute_difference_as_percent_of_the_mean_size": 47.9, "mean_absolute_difference_in_changes_between_members_as_percent_of_their_mean_size": 72.8}, "TASK against HSE06": {"on_each_member's_sign": {"agree": 3, "disagree": 0}, "on_each_pair's_order": {"agree": 2, "disagree": 0, "too_close_to_tell": 1}, "mean_difference": 0.0487, "mean_absolute_difference_as_percent_of_the_mean_size": 47.9, "mean_absolute_difference_in_changes_between_members_as_percent_of_their_mean_size": 72.8}, "LAK against HSE06": {"on_each_member's_sign": {"agree": 3, "disagree": 0}, "on_each_pair's_order": {"agree": 2, "disagree": 0, "too_close_to_tell": 1}, "mean_difference": 0.039, "mean_absolute_difference_as_percent_of_the_mean_size": 38.4, "mean_absolute_difference_in_changes_between_members_as_percent_of_their_mean_size": 65.4}}}, {"quantity": "the change in the gap once the lattice is free, in eV", "methods_and_checks": ["Plane-wave PAW calculations in VASP 6.6.1 (our patched build) of ordered supercells with the undoped lattice, on r²SCAN's structures (with rVV10 in a layered host), with no spin–orbit coupling. Our own script unfolds their bands onto the host's. None of these functionals has the carriers' dynamical screening, which narrows a real doped crystal's gap, and only the hybrid has part of their exchange. The gap's narrowing by carriers missed our check: for Si in β-Ga₂O₃ and Zn in GaAs, HSE06 gave only about 12% of that inferred from measurements, and the meta-GGAs about 5%. For 11 isovalent dopants in tetrahedral hosts and In₂O₃, HSE06's change of gap, with the lattice free, always had the measured sign, and a median error of 0.02 eV, or 18% (15 to 34% in the meta-GGAs). It missed our check on the differences between one host's dopants. The array's shape matters. For 147 dopants in two shapes of cell, scaled to one concentration, r²SCAN's change of gap differed by a median of 0.012 eV (28% of it), and for one in ten by over 0.04 eV, or more than its own size. The edges are the host's own, at Γ and at 0.80 of the way from Γ to X, and each is the mean of any states that the dopant splits, at one k-point of the cell. Its own states, a split-off one or another valley may lie further into the gap. To that is added the undoped host's change of gap, in r²SCAN, under the strain that would free the doped cell."], "members": [{"member": "1.56% of the B sites (5.7×10²⁰ cm⁻³)", "HSE06": -0.065, "r²SCAN": -0.04, "TASK": -0.04, "LAK": -0.047}, {"member": "3.12% of the B sites (1.1×10²¹ cm⁻³)", "HSE06": -0.082, "r²SCAN": -0.045, "TASK": -0.045, "LAK": -0.053}, {"member": "6.25% of the B sites (2.3×10²¹ cm⁻³)", "note": "In HSE06, r²SCAN, TASK and LAK its effect on the Fermi level is uncertain.", "HSE06": -0.137, "r²SCAN": -0.052, "TASK": -0.053, "LAK": -0.066}], "agreement": {"margin": 0.01, "all methods": {"on_each_member's_sign": {"agree": 3, "disagree": 0}, "on_each_pair's_order": {"agree": 1, "disagree": 0, "too_close_to_tell": 2}}, "r²SCAN against HSE06": {"on_each_member's_sign": {"agree": 3, "disagree": 0}, "on_each_pair's_order": {"agree": 1, "disagree": 0, "too_close_to_tell": 2}, "mean_difference": 0.049, "mean_absolute_difference_as_percent_of_the_mean_size": 51.8, "mean_absolute_difference_in_changes_between_members_as_percent_of_their_mean_size": 83.3}, "TASK against HSE06": {"on_each_member's_sign": {"agree": 3, "disagree": 0}, "on_each_pair's_order": {"agree": 1, "disagree": 0, "too_close_to_tell": 2}, "mean_difference": 0.0487, "mean_absolute_difference_as_percent_of_the_mean_size": 51.4, "mean_absolute_difference_in_changes_between_members_as_percent_of_their_mean_size": 81.9}, "LAK against HSE06": {"on_each_member's_sign": {"agree": 3, "disagree": 0}, "on_each_pair's_order": {"agree": 2, "disagree": 0, "too_close_to_tell": 1}, "mean_difference": 0.0393, "mean_absolute_difference_as_percent_of_the_mean_size": 41.5, "mean_absolute_difference_in_changes_between_members_as_percent_of_their_mean_size": 73.6}}}, {"quantity": "the Fermi level's depth into the valence band, in eV", "methods_and_checks": ["Plane-wave PAW calculations in VASP 6.6.1 (our patched build) of ordered supercells with the undoped lattice, on r²SCAN's structures (with rVV10 in a layered host), with no spin–orbit coupling. Our own script unfolds their bands onto the host's. The rise of the absorption edge, or of the Fermi level over the valence edge, missed our check: for 10 donors in oxides and GaN, HSE06's was always above the measured one, by a median of 0.24 eV, or 82%, and the meta-GGAs' by 0.23 to 0.29 eV. It had the right order in 39 of the 41 pairs of one lab's samples that differ by over 0.05 eV. Between two shapes of cell, for 120 donors and acceptors in r²SCAN, the dopant's effect on the Fermi level differed by a median of 0.006 eV (2% of its depth), and for one in ten by over 0.04 eV (9%). Its effect on the mass differed by under 4% of the mass for nine in ten."], "members": [{"member": "1.56% of the B sites (5.7×10²⁰ cm⁻³)", "HSE06": 0.247, "r²SCAN": 0.246, "TASK": 0.278, "LAK": 0.242}, {"member": "3.12% of the B sites (1.1×10²¹ cm⁻³)", "HSE06": 0.379, "r²SCAN": 0.377, "TASK": 0.426, "LAK": 0.371}, {"member": "6.25% of the B sites (2.3×10²¹ cm⁻³)", "note": "In HSE06, r²SCAN, TASK and LAK its effect on the Fermi level is uncertain.", "HSE06": 0.57, "r²SCAN": 0.556, "TASK": 0.626, "LAK": 0.546}], "agreement": {"margin": 0.03, "all methods": {"on_each_member's_sign": {"agree": 3, "disagree": 0}, "on_each_pair's_order": {"agree": 3, "disagree": 0}}, "r²SCAN against HSE06": {"on_each_member's_sign": {"agree": 3, "disagree": 0}, "on_each_pair's_order": {"agree": 3, "disagree": 0}, "mean_difference": -0.00567, "mean_absolute_difference_as_percent_of_the_mean_size": 1.4, "mean_absolute_difference_in_changes_between_members_as_percent_of_their_mean_size": 4.0}, "TASK against HSE06": {"on_each_member's_sign": {"agree": 3, "disagree": 0}, "on_each_pair's_order": {"agree": 3, "disagree": 0}, "mean_difference": 0.0447, "mean_absolute_difference_as_percent_of_the_mean_size": 11.2, "mean_absolute_difference_in_changes_between_members_as_percent_of_their_mean_size": 7.7}, "LAK against HSE06": {"on_each_member's_sign": {"agree": 3, "disagree": 0}, "on_each_pair's_order": {"agree": 3, "disagree": 0}, "mean_difference": -0.0123, "mean_absolute_difference_as_percent_of_the_mean_size": 3.1, "mean_absolute_difference_in_changes_between_members_as_percent_of_their_mean_size": 5.9}}}, {"quantity": "the holes' optical mass, in free electron masses", "methods_and_checks": ["Plane-wave PAW calculations in VASP 6.6.1 (our patched build) of ordered supercells with the undoped lattice, on r²SCAN's structures (with rVV10 in a layered host), with no spin–orbit coupling. Our own script unfolds their bands onto the host's. The masses missed our check against measured plasma energies: for 10 pairs of host and dopant, HSE06's median error was 32%, and the meta-GGAs' 19 to 34%. In HSE06, Mo in In₂O₃ got no mass, and counts as a miss. P in Ge was within 1%, Sn in In₂O₃ about 10% too light, C in GaAs 45% too heavy, and Nb in SrTiO₃ 65% too light. Two labs' masses for Al in ZnO themselves differ by a factor of 1.8. Between two shapes of cell, for 120 donors and acceptors in r²SCAN, the dopant's effect on the Fermi level differed by a median of 0.006 eV (2% of its depth), and for one in ten by over 0.04 eV (9%). Its effect on the mass differed by under 4% of the mass for nine in ten."], "members": [{"member": "1.56% of the B sites (5.7×10²⁰ cm⁻³)", "HSE06": 0.333, "r²SCAN": 0.328, "TASK": 0.292, "LAK": 0.341}, {"member": "3.12% of the B sites (1.1×10²¹ cm⁻³)", "HSE06": 0.349, "r²SCAN": 0.348, "TASK": 0.312, "LAK": 0.358}, {"member": "6.25% of the B sites (2.3×10²¹ cm⁻³)", "note": "In HSE06, r²SCAN, TASK and LAK its effect on the Fermi level is uncertain.", "HSE06": 0.375, "r²SCAN": 0.383, "TASK": 0.347, "LAK": 0.392}], "agreement": {"margin": 0.03, "all methods": {"on_each_member's_sign": {"agree": 3, "disagree": 0}, "on_each_pair's_order": {"agree": 1, "disagree": 0, "too_close_to_tell": 2}}, "r²SCAN against HSE06": {"on_each_member's_sign": {"agree": 3, "disagree": 0}, "on_each_pair's_order": {"agree": 1, "disagree": 0, "too_close_to_tell": 2}, "mean_difference": 0.000667, "mean_absolute_difference_as_percent_of_the_mean_size": 1.3, "mean_absolute_difference_in_changes_between_members_as_percent_of_their_mean_size": null}, "TASK against HSE06": {"on_each_member's_sign": {"agree": 3, "disagree": 0}, "on_each_pair's_order": {"agree": 1, "disagree": 0, "too_close_to_tell": 2}, "mean_difference": -0.0353, "mean_absolute_difference_as_percent_of_the_mean_size": 10.0, "mean_absolute_difference_in_changes_between_members_as_percent_of_their_mean_size": null}, "LAK against HSE06": {"on_each_member's_sign": {"agree": 3, "disagree": 0}, "on_each_pair's_order": {"agree": 1, "disagree": 0, "too_close_to_tell": 2}, "mean_difference": 0.0113, "mean_absolute_difference_as_percent_of_the_mean_size": 3.2, "mean_absolute_difference_in_changes_between_members_as_percent_of_their_mean_size": null}}}, {"quantity": "the holes' optical mass over that of the undoped host's rigid bands with as many, less one, in %", "methods_and_checks": ["Plane-wave PAW calculations in VASP 6.6.1 (our patched build) of ordered supercells with the undoped lattice, on r²SCAN's structures (with rVV10 in a layered host), with no spin–orbit coupling. Our own script unfolds their bands onto the host's. Between two shapes of cell, for 120 donors and acceptors in r²SCAN, the dopant's effect on the Fermi level differed by a median of 0.006 eV (2% of its depth), and for one in ten by over 0.04 eV (9%). Its effect on the mass differed by under 4% of the mass for nine in ten."], "members": [{"member": "1.56% of the B sites (5.7×10²⁰ cm⁻³)", "HSE06": 1.0, "r²SCAN": 2.0, "TASK": 2.0, "LAK": 3.0}, {"member": "3.12% of the B sites (1.1×10²¹ cm⁻³)", "HSE06": 0.0, "r²SCAN": 2.0, "TASK": 2.0, "LAK": 2.0}, {"member": "6.25% of the B sites (2.3×10²¹ cm⁻³)", "note": "In HSE06, r²SCAN, TASK and LAK its effect on the Fermi level is uncertain.", "HSE06": 0.0, "r²SCAN": 2.0, "TASK": 2.0, "LAK": 2.0}], "agreement": {"margin": 8.0, "all methods": {"on_each_member's_sign": {"agree": 0, "disagree": 0, "too_close_to_tell": 3}, "on_each_pair's_order": {"agree": 0, "disagree": 0, "too_close_to_tell": 3}}, "r²SCAN against HSE06": {"on_each_member's_sign": {"agree": 0, "disagree": 0, "too_close_to_tell": 3}, "on_each_pair's_order": {"agree": 0, "disagree": 0, "too_close_to_tell": 3}, "mean_difference": 1.67, "mean_absolute_difference_as_percent_of_the_mean_size": null, "mean_absolute_difference_in_changes_between_members_as_percent_of_their_mean_size": null}, "TASK against HSE06": {"on_each_member's_sign": {"agree": 0, "disagree": 0, "too_close_to_tell": 3}, "on_each_pair's_order": {"agree": 0, "disagree": 0, "too_close_to_tell": 3}, "mean_difference": 1.67, "mean_absolute_difference_as_percent_of_the_mean_size": null, "mean_absolute_difference_in_changes_between_members_as_percent_of_their_mean_size": null}, "LAK against HSE06": {"on_each_member's_sign": {"agree": 0, "disagree": 0, "too_close_to_tell": 3}, "on_each_pair's_order": {"agree": 0, "disagree": 0, "too_close_to_tell": 3}, "mean_difference": 2.0, "mean_absolute_difference_as_percent_of_the_mean_size": null, "mean_absolute_difference_in_changes_between_members_as_percent_of_their_mean_size": null}}}, {"quantity": "the lattice's mean linear strain over the dopants' density, in Å³", "methods_and_checks": ["r²SCAN in VASP 6.6.1 (our patched build): the stress of an ordered supercell, relaxed at the undoped lattice, over the host's stiffness. Against measured lattices, for 17 dopants in Si, Ge, diamond, GaAs, GaSb and two oxides, the median error in the strain over the dopants' density was 0.25 Å³, or 9%, with every sign right, which passed our check. In those oxides, Nb's in SrTiO₃ was 1% too large, and Sn's in In₂O₃ 37% too small. It has no layered host."], "members": [{"member": "1.56% of the B sites (5.7×10²⁰ cm⁻³)", "r²SCAN": 1.8}, {"member": "3.12% of the B sites (1.1×10²¹ cm⁻³)", "r²SCAN": 1.79}, {"member": "6.25% of the B sites (2.3×10²¹ cm⁻³)", "note": "In HSE06, r²SCAN, TASK and LAK its effect on the Fermi level is uncertain.", "r²SCAN": 1.78}]}]}